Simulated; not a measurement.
{"formula": "CsDyS2", "space_group": "R-3m", "property": "phonon spectrum", "method": {"name": "harmonic phonons by finite displacements in r²SCAN+rVV10", "program": "Our DFT code for the forces and phonopy 4.13 for the interpolation, with our own scripts for the force constants and sums", "known_error": "In our tests of r²SCAN on insulators without moments, the highest optical frequency at Γ, without any longitudinal shift, was typically 1.3% from the measured one (91 crystals) and the entropy at 298 K 1.2% (62), with nine in ten within about 6 and 4%, but one soft polar mode was 30% too low."}, "notes": ["The force constants are from frozen waves at 8 distinct wavevectors, on a superlattice that is at least 16 Å across.", "The LO–TO splitting is from Born charges and ε∞ found by perturbation theory in our DFT code with r²SCAN.", "The optical frequencies at Γ are without the shift of the longitudinal modes.", "The sums over the modes are given whether or not the crystal survives to each temperature, and leave out anharmonicity and thermal expansion.", "The sums also lack the part of the 4f electrons that are held in the core.", "An instability between the calculated wavevectors could be missed, as could a weak one to a uniform strain.", "The Debye temperature is that of a Debye spectrum with the same mean frequency, and can lie far from the usual one, which rests on the sound waves.", "The dispersion's lines are in the reciprocal axes of the conventional cell, and run from Γ up to the wave that doubles the primitive cell. A point with * is interpolated, which is least sure for the lowest branches, and can make a real mode imaginary. At ζ = 0 the longitudinal modes have their shift for that direction.", "Wavevectors q are in the reciprocal axes of the conventional cell.", "Our tests of these vibrations against measurement had no crystal with a partly filled 4f shell in the core.", "The remaining notes are on the crystal's structure and ground state.", "Dy is calculated as trivalent, with its 4f electrons held in the core, so their moment and levels are left out. Its PAW file is pslibrary's, regenerated with an added f projector that was set by agreement with VASP.", "The gap in r²SCAN+rVV10 is usually too narrow, but the 4f levels that are left out, above all Pr's and Tb's, can really lie inside a wide gap, and make the real one narrower still."], "structure": {"cell": {"a": 4.052, "c": 24.061}, "sites": [["Cs", "3a", 0, 0, 0], ["Dy", "3b", 0, 0, 0.5], ["S", "6c", 0, 0, 0.2276]], "relaxed_in": "r²SCAN+rVV10", "starting_structure": "a calculated one from the Materials Project"}, "values": {"has_imaginary_modes": false, "highest_frequency_cm-1": 293, "optical_frequencies_at_gamma_cm-1": [59, 59, 107, 174, 174, 216, 216, 236, 280], "highest_longitudinal_frequency_at_gamma_cm-1": 293, "frequencies_at_zone_boundary_cm-1": {"q = (0, 0, 3/2)": [38, 38, 47, 47, 76, 92, 175, 175, 215, 215, 284, 291], "q = (0, 1/2, 1)": [53, 63, 71, 81, 88, 141, 199, 209, 212, 222, 239, 278], "q = (1/2, 0, 1/2)": [54, 70, 76, 81, 83, 138, 199, 208, 217, 222, 242, 275]}, "dispersion_cm-1": {"(ζ, 0, 0)": {"ζ = 0": [0, 0, 0, 59, 59, 107, 174, 216, 216, 236, 280, 284], "ζ = 3/8*": [53, 66, 73, 76, 88, 128, 195, 209, 210, 232, 243, 279], "ζ = 3/4": [43, 45, 67, 69, 91, 108, 187, 204, 213, 237, 253, 279], "ζ = 9/8*": [40, 45, 51, 62, 67, 97, 179, 210, 214, 214, 276, 284], "ζ = 3/2": [53, 63, 71, 81, 88, 141, 199, 209, 212, 222, 239, 278]}, "(ζ, ζ, 0)": {"ζ = 0": [0, 0, 0, 59, 59, 107, 174, 216, 216, 236, 280, 284], "ζ = 1/6*": [45, 60, 68, 75, 96, 107, 194, 204, 215, 238, 249, 279], "ζ = 1/4": [57, 68, 70, 83, 101, 129, 203, 207, 221, 232, 238, 272], "ζ = 1/3*": [67, 67, 69, 83, 122, 122, 207, 211, 213, 237, 239, 268], "ζ = 1/2": [53, 63, 71, 81, 88, 141, 199, 209, 212, 222, 239, 278]}, "(0, 0, ζ)": {"ζ = 0": [0, 0, 0, 59, 59, 123, 174, 174, 216, 216, 280, 293], "ζ = 3/8*": [12, 12, 22, 58, 58, 121, 174, 174, 216, 216, 281, 293], "ζ = 3/4*": [23, 23, 44, 55, 55, 113, 174, 174, 215, 215, 282, 292], "ζ = 9/8*": [33, 33, 51, 51, 63, 102, 175, 175, 215, 215, 283, 291], "ζ = 3/2": [38, 38, 47, 47, 76, 92, 175, 175, 215, 215, 284, 291]}}, "density_of_states": {"bin_width_cm-1": 20, "percent_of_modes": [0, 2, 11, 18, 11, 4, 5, 0, 1, 4, 20, 10, 5, 8, 2]}, "mean_frequency_cm-1": 153, "mean_frequency_by_element_cm-1": {"Cs": 66, "Dy": 107, "S": 220}, "debye_temperature_of_the_mean_frequency_K": 294, "widest_gap_cm-1": 33, "branch_groups": [{"branches": 6, "range_cm-1": [0, 141], "kinetic_energy_percent": {"Cs": 50, "Dy": 44}}, {"branches": 6, "range_cm-1": [174, 293], "kinetic_energy_percent": {"S": 94}}], "zero_point_energy_meV_per_atom": 28.5, "vibrational_free_energy_meV_per_atom": {"50 K": 27, "100 K": 22, "200 K": -1, "298 K": -34, "600 K": -181, "1000 K": -435}, "vibrational_entropy_J_per_K_mol_atoms": {"50 K": 5.7, "100 K": 14.6, "200 K": 28.3, "298 K": 37.5, "600 K": 54.4, "1000 K": 67.0}, "isochoric_heat_capacity_J_per_K_mol_atoms": {"50 K": 9.2, "100 K": 16.7, "200 K": 22.1, "298 K": 23.6, "600 K": 24.6, "1000 K": 24.8}, "isochoric_specific_heat_at_298_K_J_per_g_K": 0.262, "mean_on_site_force_constant_N_per_m": {"Cs": 38, "Dy": 133, "S": 95}, "rms_displacement_along_one_axis_at_298_K_Å": {"Cs": 0.124, "Dy": 0.086, "S": 0.092}, "rms_displacement_along_one_axis_at_0_K_Å": {"Cs": 0.045, "Dy": 0.034, "S": 0.052}, "rms_displacement_by_axis_at_298_K_Å": {"Cs": {"c": 0.112, "perpendicular to c": 0.129}, "Dy": {"c": 0.091, "perpendicular to c": 0.083}, "S": {"c": 0.092, "perpendicular to c": 0.092}}}, "ground_state": {"method": "r²SCAN+rVV10", "program": "our DFT code", "energy_above_hull_meV_per_atom": 0, "magnetic_order_without_4f_moments": "none"}, "notes_on_the_results": {"notes": ["The zone's boundary is listed only where a wave doubles the cell. The softest mode there has 79% of its kinetic energy on Dy and 21% on S, and moves the atoms mostly perpendicular to c. Dy moves furthest."]}, "run_times": {"this_property": ["Our DFT code, r²SCAN+rVV10 single point, 7 runs (4 atoms, 256 k-points): 10 to 18 s each on 4 vCPUs (AMD EPYC), summing to 1.9 min.", "Our DFT code, r²SCAN+rVV10 single point, 27 runs: from 9 s (8 atoms, 128 k-points) to 19 s (16 atoms, 64 k-points) on 16 vCPUs, summing to 6.1 min.", "Our DFT code, r²SCAN DFPT permittivity and Born charges with their ground state (4 atoms, 196 k-points, 256-point k-mesh for the field's response in a reduced basis, 672-point k-mesh for the sum of the electric susceptibility): 2.0 min on 4 vCPUs (AMD EPYC).", "phonopy, phonon spectrum and thermal properties from given force constants (4 atoms): 2 s on 4 vCPUs (AMD EPYC).", "phonopy, phonon density of states from given force constants (4 atoms): 2 s on 4 vCPUs (AMD EPYC).", "phonopy, phonon dispersion from given force constants (4 atoms): 2 s on 4 vCPUs (AMD EPYC).", "Together these used 1.9 vCPU-hours."]}}